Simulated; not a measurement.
{"material": "amorphous SiO₂/largely crystalline HfO₂ with an oxide layer of 75% Nb and 25% Ca", "family": "dipole layers between amorphous silica and largely crystalline hafnia", "design": {"dopant": "Ca", "codopant": "Nb", "share": 75}, "added_cations_1e14_per_cm2": {"Ca": 1.81, "Nb": 5.44}, "method": "Learned potentials made this structure. NEP89 quenched the two films, and PET-MAD relaxed them, and then, with every mass set to 25 u, melted the middle of the stack at 5000 K, held it at 3200 K for 4.5 ps, cooled it to 1400 K in 9 ps and then to 100 K, and relaxed it. r²SCAN at 500 eV (PAW, Γ point, dipole correction) then relaxed it for up to 12 steps, towards 0.12 eV/Å. Atoms tagged 0 stayed where the potentials put them, and those tagged 2 moved as one body. The undoped stacks' and crystalline oxides' values were calculated beforehand in the DFT code, with the same PAW files. A threshold shift is the vacuum step of a blank, which is the same stack with a layer of HfO₂, less this stack's.", "check_against_measurements": "This method missed its check: for six elements, differences between mean shifts were 0.32 V off, where 0.25 was allowed and predicting no change gives 0.44. That supports a large change's direction, and not its size. The other quantities are unchecked. No measured shift was compared for Ca. No measured shift was compared for Nb.", "limits": "There is no silicon channel, gate metal or fixed charge, and the layer was put at the interface by hand. The potentials have no explicit long-range electrostatics. PET-MAD's energies favour large dipoles more than r²SCAN's do, so it probably exaggerates differences between layers. The slab's free faces can set its gap. The melt's height is fixed by an assumed volume for each oxide, which the added thickness mostly repeats.", "note": "This is one small glass. Its step scatters from glass to glass by 0.6 to 1.2 V, depending on the layer, so only the mean of many is a prediction. A state's shares are as the DFT code divides it among the atoms, and another division would give other shares.", "zero_of_the_shifts": "The blank only adds HfO₂ to HfO₂, which should shift nothing, yet its vacuum step lies 0.26 ± 0.05 V from that of the stack with no layer, for an unknown cause. So the zero of these shifts is unsure by about that much, and those from the blank were mostly more negative than the measured ones.", "threshold_shift_of_all_cells_V": {"mean": -0.289, "standard_error": 0.073, "cells": 126, "mean_from_the_stack_with_no_layer": -0.029}, "r2SCAN": {"vacuum_step_hafnia_less_silica_eV": -0.664, "slab_gap_eV": 2.82, "highest_filled_state_shares": {"Si": 0.01, "O": 0.93, "Hf": 0.04, "Nb": 0.0, "Ca": 0.02}, "lowest_empty_state_shares": {"Si": 0.01, "O": 0.32, "Hf": 0.02, "Nb": 0.64, "Ca": 0.0}, "threshold_shift_V": -0.732, "largest_force_left_eV_per_angstrom": 0.075, "dopants": {"Ca": {"effective_coordination_number": 5.06, "oxygen_bond_angstrom": 2.314, "share_of_its_oxygens_on_Si": 0.18, "share_of_its_oxygens_on_Hf": 0.82}, "Nb": {"effective_coordination_number": 4.66, "oxygen_bond_angstrom": 1.917, "share_of_its_oxygens_on_Si": 0.19, "share_of_its_oxygens_on_Hf": 0.65}}, "Si_O_Si_bridges": 44, "oxygens_on_one_Si": 8, "O_O_bonds": 0}, "structure_from_the_learned_potentials": {"cell_angstrom": [10.5, 10.5, 29.0], "elements": "Si O O Si O O O O O O O O O O Si O O O O Si O Si O Si O O O Si O O Si O Si Si O O O O O Si O O Si Si Si Si Si O O O O O O Si Si O O O Si Si Si Si O O O O O O Si Si O O O O Hf O O Hf Hf O O Hf O O O O O Hf Hf O O Hf Hf O O Hf O O O O O Hf O O O Hf Hf Hf O O Hf O O O Hf O O O O O O O O Hf O Hf Hf Hf Hf O O O O O O O O Hf Hf Hf Hf O O O O O O O O O O Nb O O Ca O Nb Nb O Ca Nb O Nb O O O O Nb O", "tags": "1001111100110100100000001010110110011001000101000001100100111100111110012212212222211111122211212111212122211212122211221122112121112212122211111111111111111111111111111", "positions_angstrom": [[5.821, 4.393, 9.295], [6.033, 1.217, 6.075], [3.886, 8.082, 8.391], [3.174, 3.363, 10.68], [1.984, 0.952, 12.149], [1.476, 6.419, 11.323], [0.645, 10.484, 9.784], [6.624, 2.983, 8.973], [4.447, 2.524, 7.802], [1.002, 2.716, 5.038], [3.558, 3.018, 12.21], [8.255, 1.242, 10.27], [8.086, 0.843, 7.761], [1.005, 7.999, 9.19], [3.244, 1.565, 8.331], [6.092, 9.52, 7.607], [1.727, 3.999, 10.626], [9.304, 9.105, 7.81], [6.905, 5.936, 5.803], [1.547, 9.244, 5.642], [5.449, 5.414, 8.054], [9.769, 4.477, 8.271], [0.288, 3.91, 7.17], [2.596, 6.413, 5.765], [7.269, 10.093, 11.841], [10.462, 9.365, 5.363], [9.111, 9.078, 10.258], [6.982, 0.121, 6.777], [2.86, 7.48, 13.261], [4.404, 4.205, 10.069], [2.14, 1.703, 5.653], [10.053, 4.788, 12.089], [4.109, 6.802, 13.964], [4.805, 9.402, 8.578], [7.857, 9.764, 5.709], [9.143, 3.106, 8.797], [3.583, 1.471, 14.303], [8.753, 5.523, 7.58], [1.642, 5.239, 5.167], [3.436, 1.478, 12.698], [5.622, 3.816, 5.902], [9.032, 7.354, 5.746], [8.516, 5.862, 6.016], [8.643, 10.411, 11.084], [4.952, 2.414, 6.251], [0.918, 10.477, 11.43], [9.152, 8.893, 6.174], [4.192, 6.049, 5.745], [2.104, 0.169, 5.101], [2.278, 7.878, 5.06], [9.487, 4.816, 5.155], [2.992, 1.976, 9.841], [1.472, 9.014, 11.771], [5.515, 5.344, 6.418], [2.284, 7.912, 8.142], [5.292, 9.428, 10.183], [2.138, 6.531, 7.32], [2.01, 1.713, 7.289], [10.316, 9.146, 9.138], [1.486, 7.564, 12.442], [0.593, 5.108, 10.932], [7.974, 2.043, 8.91], [3.814, 0.082, 8.169], [1.738, 9.137, 7.245], [10.375, 5.308, 9.496], [6.118, 1.881, 17.993], [6.768, 5.202, 10.359], [4.679, 0.736, 11.94], [5.653, 9.97, 11.703], [0.465, 4.179, 5.58], [3.65, 2.209, 5.303], [5.49, 9.201, 13.148], [7.196, 10.076, 23.896], [1.948, 3.064, 23.913], [9.93, 9.837, 18.633], [1.949, 10.069, 23.901], [4.392, 6.562, 23.962], [7.237, 8.463, 19.79], [5.821, 3.065, 22.421], [9.636, 3.068, 23.959], [7.196, 3.072, 23.889], [0.576, 10.07, 22.429], [9.638, 6.572, 23.953], [8.438, 2.845, 19.701], [7.737, 0.051, 15.043], [0.729, 10.051, 20.317], [3.16, 3.037, 19.979], [5.497, 4.131, 15.142], [7.955, 6.557, 17.044], [1.948, 6.572, 23.912], [4.392, 3.059, 23.957], [0.578, 3.071, 22.438], [1.844, 4.784, 19.793], [5.944, 2.989, 20.272], [9.961, 4.819, 22.144], [7.191, 1.158, 19.728], [1.985, 8.317, 21.949], [3.204, 10.147, 19.854], [8.705, 8.1, 18.408], [0.99, 8.462, 18.442], [7.233, 8.319, 21.944], [2.335, 8.38, 19.929], [9.959, 8.321, 22.138], [1.035, 6.543, 20.324], [1.988, 4.822, 21.956], [8.491, 8.32, 23.526], [3.24, 1.312, 23.534], [9.934, 3.094, 18.352], [6.702, 5.311, 16.015], [7.234, 4.827, 21.94], [2.055, 1.236, 19.762], [4.391, 10.062, 23.96], [8.562, 10.062, 20.151], [9.638, 10.07, 23.952], [8.488, 1.32, 23.523], [7.231, 1.32, 21.938], [0.383, 1.267, 18.405], [6.385, 6.562, 20.304], [9.96, 1.323, 22.139], [4.705, 1.313, 22.138], [3.761, 6.84, 20.332], [6.192, 7.636, 18.079], [4.71, 4.816, 22.146], [3.24, 8.312, 23.535], [6.014, 10.028, 20.198], [7.263, 4.597, 19.837], [8.488, 4.819, 23.526], [9.957, 5.607, 13.981], [5.822, 10.065, 22.427], [0.626, 3.152, 20.266], [3.927, 5.35, 14.644], [4.665, 7.794, 15.14], [1.984, 1.324, 21.95], [4.708, 8.313, 22.144], [8.56, 5.126, 18.409], [7.198, 6.571, 23.905], [3.327, 1.513, 17.925], [0.579, 6.57, 22.435], [5.827, 6.566, 22.432], [3.243, 4.813, 23.54], [4.54, 3.202, 18.564], [0.845, 4.413, 18.038], [9.38, 6.536, 15.731], [3.405, 7.891, 18.034], [5.457, 10.351, 16.336], [5.19, 6.569, 12.734], [3.372, 5.107, 18.35], [0.706, 4.462, 14.724], [5.997, 2.166, 15.4], [0.123, 9.544, 16.458], [8.797, 2.607, 16.618], [6.018, 9.129, 14.995], [8.116, 0.367, 17.93], [7.351, 8.049, 15.519], [2.16, 4.976, 16.21], [5.78, 4.882, 18.5], [6.67, 5.53, 12.25], [1.849, 8.733, 16.716], [6.346, 4.052, 13.269], [9.395, 8.822, 14.777], [7.462, 1.351, 16.399], [9.915, 0.198, 12.096], [4.67, 6.605, 18.756], [8.046, 6.337, 13.039], [2.88, 10.219, 16.061], [1.837, 7.242, 15.783], [4.076, 3.309, 16.444], [4.064, 1.218, 16.179], [0.215, 7.425, 13.432]]}, "structure_after_r2SCAN": {"cell_angstrom": [10.5, 10.5, 29.0], "elements": "Si O O Si O O O O O O O O O O Si O O O O Si O Si O Si O O O Si O O Si O Si Si O O O O O Si O O Si Si Si Si Si O O O O O O Si Si O O O Si Si Si Si O O O O O O Si Si O O O O Hf O O Hf Hf O O Hf O O O O O Hf Hf O O Hf Hf O O Hf O O O O O Hf O O O Hf Hf Hf O O Hf O O O Hf O O O O O O O O Hf O Hf Hf Hf Hf O O O O O O O O Hf Hf Hf Hf O O O O O O O O O O Nb O O Ca O Nb Nb O Ca Nb O Nb O O O O Nb O", "tags": "1001111100110100100000001010110110011001000101000001100100111100111110012212212222211111122211212111212122211212122211221122112121112212122211111111111111111111111111111", "positions_angstrom": [[5.851, 4.358, 9.268], [6.033, 1.217, 6.075], [3.886, 8.082, 8.391], [3.222, 3.277, 10.716], [1.811, 0.915, 12.091], [1.388, 6.43, 11.25], [0.561, 10.397, 9.844], [6.646, 2.975, 8.861], [4.447, 2.524, 7.802], [1.002, 2.716, 5.038], [3.496, 2.846, 12.253], [8.164, 1.212, 10.261], [8.086, 0.843, 7.761], [0.983, 7.983, 9.176], [3.244, 1.565, 8.331], [6.092, 9.52, 7.607], [1.858, 4.052, 10.56], [9.304, 9.105, 7.81], [6.905, 5.936, 5.803], [1.547, 9.244, 5.642], [5.449, 5.414, 8.054], [9.769, 4.477, 8.271], [0.288, 3.91, 7.17], [2.596, 6.413, 5.765], [7.136, 10.091, 11.857], [10.462, 9.365, 5.363], [8.997, 9.031, 10.255], [6.982, 0.121, 6.777], [2.71, 7.22, 13.284], [4.51, 4.075, 10.152], [2.14, 1.703, 5.653], [10.11, 4.604, 11.984], [3.896, 6.388, 13.942], [4.805, 9.402, 8.578], [7.857, 9.764, 5.709], [9.17, 3.1, 8.836], [3.256, 1.189, 14.311], [8.753, 5.523, 7.58], [1.642, 5.239, 5.167], [3.256, 1.302, 12.71], [5.622, 3.816, 5.902], [9.032, 7.354, 5.746], [8.516, 5.862, 6.016], [8.506, 10.37, 11.084], [4.952, 2.414, 6.251], [0.75, 10.384, 11.492], [9.152, 8.893, 6.174], [4.192, 6.049, 5.745], [2.104, 0.169, 5.101], [2.278, 7.878, 5.06], [9.487, 4.816, 5.155], [3.0, 1.918, 9.852], [1.265, 8.943, 11.981], [5.515, 5.344, 6.418], [2.284, 7.912, 8.142], [5.257, 9.384, 10.166], [2.138, 6.531, 7.32], [2.01, 1.713, 7.289], [10.251, 9.088, 9.17], [1.332, 7.426, 12.494], [0.634, 5.056, 10.867], [7.989, 2.038, 8.899], [3.814, 0.082, 8.169], [1.738, 9.137, 7.245], [10.427, 5.311, 9.445], [5.745, 1.32, 17.858], [6.81, 5.114, 10.349], [4.494, 0.488, 12.044], [5.547, 9.808, 11.729], [0.465, 4.179, 5.58], [3.65, 2.209, 5.303], [5.428, 8.818, 13.027], [6.785, 9.478, 23.793], [1.537, 2.467, 23.81], [9.602, 9.255, 18.528], [1.537, 9.472, 23.798], [3.98, 5.964, 23.859], [6.884, 7.889, 19.695], [5.409, 2.467, 22.319], [9.224, 2.471, 23.856], [6.784, 2.474, 23.786], [0.164, 9.472, 22.327], [9.226, 5.974, 23.85], [8.048, 2.253, 19.588], [7.494, -0.447, 14.948], [0.348, 9.447, 20.214], [2.772, 2.453, 19.893], [5.22, 3.623, 15.015], [7.7, 6.007, 16.954], [1.537, 5.974, 23.809], [3.98, 2.462, 23.854], [0.166, 2.473, 22.336], [1.486, 4.218, 19.701], [5.562, 2.407, 20.163], [9.55, 4.222, 22.041], [6.824, 0.566, 19.62], [1.573, 7.72, 21.847], [2.814, 9.567, 19.74], [8.381, 7.532, 18.322], [0.668, 7.876, 18.316], [6.821, 7.721, 21.842], [1.96, 7.778, 19.837], [9.548, 7.723, 22.035], [0.635, 5.958, 20.215], [1.576, 4.224, 21.854], [8.079, 7.722, 23.424], [2.829, 0.714, 23.432], [9.599, 2.542, 18.292], [6.436, 4.765, 15.902], [6.823, 4.23, 21.838], [1.682, 0.658, 19.672], [3.98, 9.464, 23.857], [8.193, 9.498, 20.04], [9.226, 9.472, 23.85], [8.076, 0.722, 23.421], [6.82, 0.723, 21.835], [0.028, 0.702, 18.324], [5.979, 5.978, 20.204], [9.548, 0.725, 22.037], [4.293, 0.715, 22.035], [3.381, 6.231, 20.245], [5.872, 7.051, 17.996], [4.298, 4.218, 22.044], [2.829, 7.714, 23.432], [5.643, 9.432, 20.078], [6.909, 4.007, 19.739], [8.076, 4.222, 23.424], [9.839, 5.223, 13.921], [5.41, 9.468, 22.324], [0.229, 2.597, 20.172], [3.673, 4.92, 14.574], [4.486, 7.355, 15.105], [1.573, 0.727, 21.847], [4.297, 7.716, 22.041], [8.233, 4.562, 18.351], [6.786, 5.973, 23.803], [2.98, 0.985, 17.818], [0.167, 5.973, 22.332], [5.415, 5.968, 22.329], [2.832, 4.215, 23.437], [4.182, 2.654, 18.497], [0.522, 3.837, 17.94], [9.164, 6.04, 15.691], [3.1, 7.332, 17.957], [5.23, 9.852, 16.237], [5.004, 6.177, 12.733], [3.038, 4.533, 18.288], [0.447, 3.935, 14.648], [5.724, 1.658, 15.258], [-0.08, 9.052, 16.38], [8.482, 2.078, 16.552], [5.846, 8.664, 14.912], [7.761, -0.206, 17.818], [7.132, 7.546, 15.493], [1.894, 4.396, 16.142], [5.453, 4.307, 18.389], [6.504, 5.17, 12.253], [1.629, 8.194, 16.635], [6.132, 3.625, 13.145], [9.149, 8.354, 14.754], [7.15, 0.838, 16.312], [9.751, 0.157, 12.107], [4.357, 6.026, 18.692], [7.894, 5.867, 13.121], [2.683, 9.679, 15.929], [1.579, 6.697, 15.715], [3.824, 2.821, 16.379], [3.808, 0.718, 16.125], [0.063, 7.101, 13.435]]}, "run_times": ["melt and quench of 2 cells with the learned potential PET-MAD, 64 runs (169 atoms): 3,051 to 6,367 s each on 4 vCPUs (AMD EPYC).", "r²SCAN relaxation, 128 runs (169 atoms): 98 to 828 s each on 16 vCPUs (AMD EPYC, Intel Xeon).", "HSE06 single point, 3 runs (169 atoms): 492 to 898 s each on 16 vCPUs (AMD EPYC, Intel Xeon)."]}